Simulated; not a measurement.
{"material": "P2₁/m Nb₂Se₃(10-1) on I4/mmm Y₂BiO₂(103)", "family": "joints between two conductors", "design": {"substrate": "Y2BiO2", "film": "Nb2Se3", "fit": 1}, "method": "One abrupt interface between two stoichiometric slabs in vacuum, at 0 K, with the film strained to the substrate. Indices are on the axes of each space group's standard setting. Each crystal was relaxed beforehand in r²SCAN+rVV10 in VASP. The learned potential PET-MAD ranked its faces and endings, and with D3 chose the arrangement, and but for magnetic metals and some other magnets set the film's thinning and inner displacements and each slab's far face, which DFT holds as they are. r²SCAN+rVV10 in our DFT code (PAW, 480 eV, dipole correction) relaxed up to 6 Å on each side of the interface, and the same atoms of each slab alone, for up to three pairs of endings. The values are those of the pair with the highest work of separation less the cost of its two cuts, which is the potential's less what the bare slabs gain in DFT.", "check_against_measurements": {"summary": "The works were compared with published values for 30 pairs. The 6 pairs of solid elements, whose values rest on estimated surface energies, were 0.27 J/m² off (root mean square), but the 24 of a metal on a carbide, nitride or boride, mostly measured as liquid drops and then raised by 28% (the median by which the solid metals' calculated surface energies exceed their liquids' measured surface tensions), were 1.3 J/m² too high on average, and their differences hardly beat predicting none (1.15 against 1.26 J/m²). The work functions of 41 faces, nearly all of elements, were 0.31 eV off, and 0.11 eV too low on average. Works between other compounds, and the distance, are unchecked. About a fifth of the library was added after this comparison: most of its magnets, ordered alloys and semimetals, every crystal of over 24 atoms, and those with Pr, Nd or a noble gas.", "properties": {"work of separation": {"bar": "missed, with an error in a change of 1.18 J/m², against a bar of 0.45 and 1.44 for predicting no change", "least_change_taken_as_resolved": "1.45 J/m²"}, "contact potential": {"bar": "missed, with an error in a change of 0.41 eV, against a bar of 0.30 and 0.82 for predicting no change", "least_change_taken_as_resolved": "0.45 eV"}}}, "warnings": ["Nothing tests how far the two crystals would react in time, or whether this interface could be grown. Other faces, endings or oxygen contents can give very different values."], "substrate": {"formula": "Y2BiO2", "space_group": "I4/mmm", "lattice_lengths_A": [3.855, 3.855, 13.401], "face": "(103)", "cells_in_the_ending": 1, "outer_planes_before_relaxing": "O, Y₂Bi at 0.7 Å, O at 1.5 Å, O at 2.9 Å", "on_the_relaxed_bare_face": "each element's outermost atom lies at a depth of 0.0 Å for O, 0.7 Å for Y and 0.7 Å for Bi", "bare_work_function_eV": 3.6}, "film": {"formula": "Nb2Se3", "space_group": "P2_1/m", "lattice_lengths_A": [6.554, 3.453, 9.237], "face": "(10-1)", "cells_in_the_ending": 1, "outer_planes_before_relaxing": "Se₂, NbSe at 0.6 Å, Nb₂ at 1.8 Å, NbSe at 3.1 Å", "on_the_relaxed_bare_face": "each element's outermost atom lies at a depth of 0.0 Å for Se and 1.0 Å for Nb", "note": "The lattice lengths are the unstrained crystal's, and the bare levels the strained film's.", "bare_work_function_eV": 4.82}, "fit": "3 cells of Nb₂Se₃(10-1) on 3 of Y₂BiO₂(103), with [1-11] along [3-3-1], in 102.4 Å² and 120 atoms; the film is strained by +4.1% and −4.7% in the plane and +0.3% along its normal", "values": {"work_of_separation_J_per_m2": 0.78, "shortest_distance_across_A": 2.31, "contact_potential_eV": 1.22}, "standard_errors": {}, "definitions": {"work_of_separation_J_per_m2": "The energy to part the interface into two relaxed slabs, with the film still strained.", "shortest_distance_across_A": "The shortest distance between an atom of the substrate and one of the film.", "contact_potential_eV": "The film's work function less the substrate's, on the bare faces that join."}, "search": ["the learned potential PET-MAD, with D3's dispersion, relaxed 32 placings, and has a work of separation of 0.89 J/m² for this one", "Y₂BiO₂ ends, before relaxing and in one cell of its face, in O, Y₂Bi at 0.7 Å, O at 1.5 Å, O at 2.9 Å", "Nb₂Se₃ ends, before relaxing and in one cell of its face, in Se₂, NbSe at 0.6 Å, Nb₂ at 1.8 Å, NbSe at 3.1 Å"], "other_endings": [], "bonding": "shortest distance across 2.31 Å (Nb–O, the film's atom first); contacts within 1.17 times their covalent radii and 0.7 Å of both atoms' shortest: Nb–O 1.0 per nm² at 2.31 Å, Se–Y 10.7 per nm² at 3.02–3.62 Å, Nb–Y 1.0 per nm² at 3.75 Å", "structure": {"cell_A": [[-5.783, -8.851, 0.0], [5.783, -8.851, 0.0], [0.0, 0.0, 35.84]], "symbols": "O Y Bi Y O O Y Bi Y O O Y Bi Y O O Y Bi Y O O Y Bi Y O O Y Bi Y O O Y Bi Y O O Y Bi Y O O Y Bi Y O O Y Bi Y O O Y Bi Y O O Y Bi Y O Se Se Se Nb Nb Nb Nb Se Se Se Se Se Se Nb Nb Nb Nb Se Se Se Se Se Se Nb Nb Nb Nb Se Se Se Se Se Se Nb Nb Nb Nb Se Se Se Se Se Se Nb Nb Nb Nb Se Se Se Se Se Se Nb Nb Nb Nb Se Se Se", "substrate_atoms": 60, "positions_from_the_learned_potential_A": [[-1.93, -5.18, 7.02], [-0.0, -4.35, 7.71], [3.84, -10.26, 7.83], [-1.93, -7.22, 7.89], [-0.0, -6.39, 8.53], [-1.93, -7.57, 10.03], [-0.0, -6.74, 10.77], [-1.93, -3.82, 10.72], [-0.0, -0.84, 10.73], [3.85, -8.84, 11.45], [-0.02, -1.3, 12.89], [3.84, -9.25, 13.62], [-1.9, -6.29, 13.74], [-0.05, -3.33, 13.74], [3.83, -11.29, 14.45], [-0.09, -3.54, 16.01], [3.79, -11.5, 16.68], [-1.7, -8.37, 16.23], [-0.1, -5.57, 16.88], [-1.89, -4.58, 17.76], [1.93, -5.18, 7.02], [-1.93, -13.2, 7.71], [-3.87, -10.26, 7.83], [1.93, -7.22, 7.89], [3.85, -6.39, 8.53], [1.93, -7.57, 10.03], [3.85, -6.74, 10.77], [1.93, -3.82, 10.72], [-1.93, -9.69, 10.73], [-3.86, -8.84, 11.45], [-1.92, -10.17, 12.9], [-3.86, -9.32, 13.6], [1.85, -6.23, 13.6], [-1.92, -12.23, 13.68], [-3.87, -11.38, 14.4], [-1.94, -12.49, 15.89], [-3.85, -11.71, 16.59], [1.67, -8.5, 16.38], [-1.98, -14.62, 16.61], [1.88, -4.95, 17.11], [-0.0, -14.03, 7.02], [1.92, -13.2, 7.71], [-0.02, -10.26, 7.83], [-0.0, -16.07, 7.89], [-3.86, -6.39, 8.53], [-0.0, -16.42, 10.03], [-3.86, -6.74, 10.77], [0.0, -12.67, 10.72], [1.92, -9.69, 10.73], [-0.0, -8.84, 11.45], [1.94, -10.17, 12.89], [0.02, -9.35, 13.6], [0.06, -15.14, 13.65], [1.95, -12.23, 13.74], [0.02, -11.41, 14.43], [1.99, -12.54, 16.0], [0.0, -11.77, 16.65], [0.14, -17.22, 16.14], [1.95, -14.51, 17.09], [-0.04, -13.89, 17.07], [-1.18, -12.67, 28.76], [0.33, -9.15, 28.82], [3.58, -8.81, 28.39], [4.1, -6.34, 27.9], [-1.09, -10.39, 27.12], [1.76, -10.34, 27.01], [4.22, -8.46, 25.85], [-0.99, -14.81, 25.54], [0.3, -11.58, 25.36], [1.69, -8.12, 25.15], [4.32, -8.39, 22.91], [-1.97, -10.82, 22.83], [1.26, -10.53, 22.52], [1.77, -8.02, 22.26], [-1.51, -14.86, 21.13], [-0.57, -11.99, 21.06], [1.92, -10.01, 20.14], [2.5, -7.56, 19.78], [-0.1, -16.18, 19.4], [-0.53, -9.78, 19.31], [-3.1, -9.72, 28.76], [-1.59, -6.2, 28.82], [1.66, -5.86, 28.39], [2.18, -3.39, 27.9], [-3.02, -7.44, 27.12], [-0.17, -7.38, 27.01], [2.3, -5.51, 25.85], [-2.91, -11.86, 25.54], [-1.62, -8.63, 25.36], [-0.24, -5.17, 25.15], [2.39, -5.41, 22.94], [-3.93, -7.9, 22.74], [-0.74, -7.62, 22.56], [-0.19, -5.13, 22.24], [-3.42, -12.0, 21.12], [-2.51, -9.15, 21.0], [0.03, -7.25, 20.2], [0.6, -4.75, 19.81], [-1.97, -13.12, 19.3], [-2.49, -6.92, 19.46], [0.75, -15.62, 28.76], [2.26, -12.1, 28.82], [-0.27, -2.91, 28.39], [0.25, -0.44, 27.9], [0.84, -13.34, 27.12], [-2.1, -4.43, 27.01], [0.37, -2.56, 25.85], [-4.84, -8.91, 25.54], [-3.55, -5.68, 25.36], [3.61, -11.07, 25.15], [0.46, -2.5, 22.93], [-0.04, -13.75, 22.84], [-2.65, -4.63, 22.49], [3.73, -11.01, 22.17], [-5.33, -9.22, 21.1], [1.33, -14.92, 21.05], [-1.89, -4.32, 20.06], [4.37, -10.61, 19.63], [-3.93, -10.29, 19.21], [1.41, -12.59, 19.4]], "relaxed_positions_A": [[-1.93, -5.18, 7.02], [-0.0, -4.35, 7.71], [3.84, -10.26, 7.83], [-1.93, -7.22, 7.89], [-0.0, -6.39, 8.53], [-1.93, -7.57, 10.03], [-0.0, -6.74, 10.77], [-1.93, -3.82, 10.72], [-0.0, -0.84, 10.73], [3.85, -8.84, 11.45], [-0.02, -1.26, 12.91], [3.84, -9.21, 13.62], [-1.89, -6.29, 13.78], [-0.04, -3.28, 13.77], [3.83, -11.26, 14.47], [-0.08, -3.52, 16.02], [3.8, -11.49, 16.69], [-1.68, -8.36, 16.27], [-0.09, -5.55, 16.86], [-1.91, -4.61, 17.76], [1.93, -5.18, 7.02], [-1.93, -13.2, 7.71], [-3.87, -10.26, 7.83], [1.93, -7.22, 7.89], [3.85, -6.39, 8.53], [1.93, -7.57, 10.03], [3.85, -6.74, 10.77], [1.93, -3.82, 10.72], [-1.93, -9.69, 10.73], [-3.86, -8.84, 11.45], [-1.92, -10.13, 12.91], [-3.86, -9.27, 13.61], [1.88, -6.14, 13.53], [-1.92, -12.18, 13.72], [-3.87, -11.33, 14.43], [-1.93, -12.47, 15.92], [-3.85, -11.68, 16.61], [1.62, -8.55, 16.48], [-1.97, -14.6, 16.64], [1.89, -4.94, 17.11], [-0.0, -14.03, 7.02], [1.92, -13.2, 7.71], [-0.02, -10.26, 7.83], [-0.0, -16.07, 7.89], [-3.86, -6.39, 8.53], [-0.0, -16.42, 10.03], [-3.86, -6.74, 10.77], [0.0, -12.67, 10.72], [1.92, -9.69, 10.73], [-0.0, -8.84, 11.45], [1.94, -10.13, 12.9], [0.02, -9.31, 13.61], [0.04, -15.07, 13.6], [1.95, -12.18, 13.77], [0.02, -11.37, 14.45], [1.99, -12.52, 16.0], [0.01, -11.76, 16.66], [0.07, -17.22, 16.19], [1.95, -14.51, 17.04], [-0.03, -13.88, 17.11], [-1.17, -12.66, 28.84], [0.34, -9.14, 28.9], [3.59, -8.8, 28.47], [4.11, -6.33, 27.99], [-1.09, -10.38, 27.21], [1.76, -10.33, 27.09], [4.23, -8.45, 25.93], [-0.99, -14.8, 25.63], [0.31, -11.57, 25.44], [1.69, -8.11, 25.24], [4.32, -8.39, 22.93], [-1.98, -10.84, 22.89], [1.25, -10.49, 22.54], [1.78, -8.0, 22.26], [-1.56, -14.79, 21.14], [-0.55, -11.95, 21.08], [1.95, -10.0, 20.13], [2.51, -7.55, 19.79], [-0.08, -16.18, 19.53], [-0.56, -9.8, 19.34], [-3.1, -9.71, 28.84], [-1.59, -6.19, 28.9], [1.66, -5.85, 28.47], [2.18, -3.38, 27.99], [-3.01, -7.43, 27.21], [-0.17, -7.38, 27.09], [2.3, -5.5, 25.93], [-2.91, -11.85, 25.63], [-1.62, -8.62, 25.44], [-0.24, -5.16, 25.24], [2.39, -5.42, 22.97], [-3.94, -7.88, 22.73], [-0.72, -7.61, 22.6], [-0.18, -5.12, 22.24], [-3.44, -12.05, 21.18], [-2.46, -9.18, 21.08], [0.03, -7.28, 20.2], [0.59, -4.78, 19.8], [-1.97, -13.07, 19.31], [-2.53, -6.92, 19.52], [0.75, -15.61, 28.84], [2.26, -12.09, 28.9], [-0.27, -2.9, 28.47], [0.25, -0.43, 27.99], [0.84, -13.33, 27.21], [-2.1, -4.43, 27.09], [0.37, -2.55, 25.93], [-4.84, -8.9, 25.63], [-3.55, -5.67, 25.44], [3.62, -11.06, 25.24], [0.44, -2.53, 22.94], [-0.09, -13.7, 22.88], [-2.62, -4.56, 22.54], [3.73, -10.93, 22.16], [-5.34, -9.3, 21.17], [1.33, -14.77, 21.1], [-1.9, -4.35, 20.05], [4.39, -10.62, 19.6], [-3.91, -10.31, 19.29], [1.41, -12.58, 19.42]], "largest_force_eV_per_A": 0.062}, "run_times": ["structure search with the learned potential PET-MAD and D3 (120 atoms): 175 s on 16 vCPUs (AMD EPYC).", "r²SCAN+rVV10 relaxation of a slab in our DFT code, 3 runs (60 to 120 atoms): 136 to 502 s each on 16 vCPUs (Intel Xeon).", "r²SCAN+rVV10 single point of a slab in our DFT code, 3 runs (60 to 120 atoms): 142 to 322 s each on 16 vCPUs (Intel Xeon)."]}